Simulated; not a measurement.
{"material": "amorphous Al₀.₉P₀.₁O₁.₆ on 4H-SiC", "family": "amorphous insulators on GaN and silicon carbide", "design": {"channel": "4H-SiC", "host": "Al", "guest": "P", "share": 0.1, "nitrogen": 0}, "what": "one periodic stack of amorphous Al₀.₉P₀.₁O₁.₆ and 4H-SiC(0001), with two interfaces", "formula": "Al40C120H24O82P4Si120", "method": "Quenched from the melt with the learned potential PET-MAD, and partly relaxed in r²SCAN with the channel's inner planes held. The barriers use this stack's line-up, HSE06 edges for the channel, and dielectric-dependent PBE0 edges for the vibrating glass. The channel is two mirrored halves, whose backs are capped with hydrogen and face each other across a gap.", "check_against_measurements": {"summary": "Barriers for holes were compared with 18 photoemission values from three groups, mostly of simple oxides on GaN. A change of insulator within one group's values was 0.63 eV off, against 1.03 eV for predicting no change, but among the metal oxides alone it was hardly better than predicting no change. Barriers for electrons failed the same check (1.6 eV off, no better than no change), and oxynitrides, the interface's own dipole and the other properties are unchecked.", "properties": {"barrier for holes": {"bar": "missed, with an error in a change of 0.63 eV, where 0.5 was allowed and predicting no change gives 1.03", "least_change_taken_as_resolved": "0.65 eV"}}, "failed": {"barrier for electrons": "an error in a change of 1.63 eV, against a bar of 0.50 and 1.60 for predicting no change"}}, "known_limit": "Against 12 measured cases on GaN and SiC, ten of this method's conduction edges were within about 0.8 eV, as often high as low. MgO's was about 3 eV too low, and that of an oxide of Al and Ti 1.5 eV too high. So a change in the barrier for electrons between insulators was no better than predicting none.", "caveats": ["By our own rule, a cell is partly crystallised if its cations' strongest Bragg peak is over half a perfect crystal's. Glassy ones have 0.15 to 0.4 of it, and some lie between.", "The hybrid's gaps of these glasses can miss those of real films by about 2 eV either way. Silica's is 9.9 eV against a measured 8.9 (Afanas'ev and Stesmans, 2000), and MgO's barriers on GaN are 2.3 eV for holes and 0.1 for electrons, against a measured 1.2 and 2.8 (Supardan and colleagues, 2019)."], "against_photoemission": "This very pair wasn't compared. In the check's Al₂O₃ on 4H-SiC, the insulator's conduction edge over the channel's valence edge is 0.82 eV below one group's measured value, and the barrier for holes is 0.71 eV above one group's measured value. This design may miss by another amount.", "quench_ps": 13.8, "partly_crystallised": false, "strongest_bragg_peak_of_the_cations": 0.15, "barriers_ev": {"electrons": 1.641, "holes": 2.803}, "r2scan_gap_at_one_k_point_ev": 2.02, "largest_force_left_ev_angstrom": 0.045, "structure_from_learned_potential": {"lattice_angstrom": [[9.228, 5.328, 0.0], [-9.228, 5.328, 0.0], [0.0, 0.0, 44.64]], "sites_fractional": [["Si", 0.003, 0.5043, 0.615], ["Si", 0.1664, 0.8405, 0.615], ["Si", 1.0, 0.0014, 0.6152], ["Si", 0.1655, 0.3365, 0.614], ["Si", 0.3316, 0.6709, 0.6145], ["Si", 0.3322, 0.1685, 0.6116], ["Si", 0.4941, 0.4999, 0.6134], ["Si", 0.6669, 0.8444, 0.6141], ["Si", 0.4962, 0.007, 0.6146], ["Si", 0.6646, 0.3331, 0.6134], ["Si", 0.8285, 0.6675, 0.6153], ["Si", 0.8359, 0.1729, 0.6136], ["C", 0.1664, 0.6722, 0.6007], ["C", 0.3313, 0.0032, 0.5986], ["C", 0.1653, 0.1697, 0.6], ["C", 0.3313, 0.5026, 0.6001], ["C", 0.4986, 0.8388, 0.6008], ["C", 0.4999, 0.3367, 0.599], ["C", 0.6627, 0.6705, 0.6017], ["C", 0.835, 0.0043, 0.6002], ["C", 0.6668, 0.1692, 0.5999], ["C", 0.8324, 0.5023, 0.6013], ["C", 0.995, 0.8325, 0.6006], ["C", 0.0024, 0.3384, 0.5993], ["Si", 0.1665, 0.6677, 0.5581], ["Si", 0.3328, 0.0001, 0.5571], ["Si", 0.1659, 0.1669, 0.5575], ["Si", 0.3326, 0.5001, 0.5575], ["Si", 0.4997, 0.8345, 0.5579], ["Si", 0.5001, 0.3337, 0.557], ["Si", 0.6662, 0.6677, 0.558], ["Si", 0.8338, 0.0006, 0.5577], ["Si", 0.6666, 0.1671, 0.5576], ["Si", 0.8336, 0.5006, 0.5581], ["Si", 0.9988, 0.8326, 0.5581], ["Si", 0.0007, 0.3342, 0.5574], ["C", 0.1667, 0.5, 0.5435], ["C", 0.3333, 0.8333, 0.5435], ["C", 0.1667, 1.0, 0.5435], ["C", 0.3333, 0.3333, 0.5435], ["C", 0.5, 0.6667, 0.5435], ["C", 0.5, 0.1667, 0.5435], ["C", 0.6667, 0.5, 0.5435], ["C", 0.8333, 0.8333, 0.5435], ["C", 0.6667, 1.0, 0.5435], ["C", 0.8333, 0.3333, 0.5435], ["C", 0.0, 0.6667, 0.5435], ["C", 0.0, 0.1667, 0.5435], ["Si", 0.1667, 0.5, 0.5011], ["Si", 0.3333, 0.8333, 0.5011], ["Si", 0.1667, 1.0, 0.5011], ["Si", 0.3333, 0.3333, 0.5011], ["Si", 0.5, 0.6667, 0.5011], ["Si", 0.5, 0.1667, 0.5011], ["Si", 0.6667, 0.5, 0.5011], ["Si", 0.8333, 0.8333, 0.5011], ["Si", 0.6667, 1.0, 0.5011], ["Si", 0.8333, 0.3333, 0.5011], ["Si", 0.0, 0.6667, 0.5011], ["Si", 0.0, 0.1667, 0.5011], ["C", 0.1667, 0.6667, 0.487], ["C", 0.3333, 0.0, 0.487], ["C", 0.1667, 0.1667, 0.487], ["C", 0.3333, 0.5, 0.487], ["C", 0.5, 0.8333, 0.487], ["C", 0.5, 0.3333, 0.487], ["C", 0.6667, 0.6667, 0.487], ["C", 0.8333, 0.0, 0.487], ["C", 0.6667, 0.1667, 0.487], ["C", 0.8333, 0.5, 0.487], ["C", 0.0, 0.8333, 0.487], ["C", 0.0, 0.3333, 0.487], ["Si", 0.1667, 0.6667, 0.4447], ["Si", 0.3333, 0.0, 0.4447], ["Si", 0.1667, 0.1667, 0.4447], ["Si", 0.3333, 0.5, 0.4447], ["Si", 0.5, 0.8333, 0.4447], ["Si", 0.5, 0.3333, 0.4447], ["Si", 0.6667, 0.6667, 0.4447], ["Si", 0.8333, 0.0, 0.4447], ["Si", 0.6667, 0.1667, 0.4447], ["Si", 0.8333, 0.5, 0.4447], ["Si", 0.0, 0.8333, 0.4447], ["Si", 0.0, 0.3333, 0.4447], ["C", 1.0, 0.5, 0.4307], ["C", 0.1667, 0.8333, 0.4307], ["C", 0.0, 0.0, 0.4307], ["C", 0.1667, 0.3333, 0.4307], ["C", 0.3333, 0.6667, 0.4307], ["C", 0.3333, 0.1667, 0.4307], ["C", 0.5, 0.5, 0.4307], ["C", 0.6667, 0.8333, 0.4307], ["C", 0.5, 1.0, 0.4307], ["C", 0.6667, 0.3333, 0.4307], ["C", 0.8333, 0.6667, 0.4307], ["C", 0.8333, 0.1667, 0.4307], ["Si", 1.0, 0.5, 0.3883], ["Si", 0.1667, 0.8333, 0.3883], ["Si", 0.0, 0.0, 0.3883], ["Si", 0.1667, 0.3333, 0.3883], ["Si", 0.3333, 0.6667, 0.3883], ["Si", 0.3333, 0.1667, 0.3883], ["Si", 0.5, 0.5, 0.3883], ["Si", 0.6667, 0.8333, 0.3883], ["Si", 0.5, 1.0, 0.3883], ["Si", 0.6667, 0.3333, 0.3883], ["Si", 0.8333, 0.6667, 0.3883], ["Si", 0.8333, 0.1667, 0.3883], ["C", 0.1667, 0.6667, 0.3742], ["C", 0.3333, 0.0, 0.3742], ["C", 0.1667, 0.1667, 0.3742], ["C", 0.3333, 0.5, 0.3742], ["C", 0.5, 0.8333, 0.3742], ["C", 0.5, 0.3333, 0.3742], ["C", 0.6667, 0.6667, 0.3742], ["C", 0.8333, 0.0, 0.3742], ["C", 0.6667, 0.1667, 0.3742], ["C", 0.8333, 0.5, 0.3742], ["C", 0.0, 0.8333, 0.3742], ["C", 0.0, 0.3333, 0.3742], ["H", 0.1667, 0.6667, 0.3502], ["H", 0.3333, 0.0, 0.3502], ["H", 0.1667, 0.1667, 0.3502], ["H", 0.3333, 0.5, 0.3502], ["H", 0.5, 0.8333, 0.3502], ["H", 0.5, 0.3333, 0.3502], ["H", 0.6667, 0.6667, 0.3502], ["H", 0.8333, 0.0, 0.3502], ["H", 0.6667, 0.1667, 0.3502], ["H", 0.8333, 0.5, 0.3502], ["H", 0.0, 0.8333, 0.3502], ["H", 0.0, 0.3333, 0.3502], ["Si", 0.9963, 0.497, 0.9994], ["Si", 0.1762, 0.8336, 0.9968], ["Si", 0.0017, 0.9981, 0.9992], ["Si", 0.1633, 0.3274, 0.9995], ["Si", 0.3317, 0.6639, 0.0071], ["Si", 0.3315, 0.1666, 0.9993], ["Si", 0.505, 0.4975, 0.9972], ["Si", 0.6646, 0.8299, 0.9979], ["Si", 0.5027, 0.0083, 0.0015], ["Si", 0.6703, 0.334, 0.0026], ["Si", 0.8372, 0.6643, 0.9987], ["Si", 0.8317, 0.166, 0.0008], ["C", 0.1653, 0.6641, 0.0139], ["C", 0.3345, 0.0009, 0.0138], ["C", 0.1662, 0.165, 0.0152], ["C", 0.3359, 0.498, 0.0125], ["C", 0.4997, 0.835, 0.0126], ["C", 0.5012, 0.3324, 0.0136], ["C", 0.6681, 0.6667, 0.0124], ["C", 0.8307, 0.9968, 0.0126], ["C", 0.6687, 0.1674, 0.0162], ["C", 0.8339, 0.4995, 0.0154], ["C", 0.0055, 0.8317, 0.0123], ["C", 0.9991, 0.3319, 0.0137], ["Si", 0.1655, 0.6664, 0.0568], ["Si", 0.3328, 0.0005, 0.0561], ["Si", 0.1662, 0.1658, 0.0565], ["Si", 0.3338, 0.4988, 0.0565], ["Si", 0.5007, 0.8342, 0.0568], ["Si", 0.5002, 0.3335, 0.0561], ["Si", 0.6675, 0.6668, 0.0554], ["Si", 0.8331, 0.9991, 0.0558], ["Si", 0.6671, 0.1672, 0.0576], ["Si", 0.8333, 0.5, 0.0568], ["Si", 0.0017, 0.8334, 0.0552], ["Si", 0.9993, 0.3325, 0.0562], ["C", 0.1667, 0.5, 0.0704], ["C", 0.3333, 0.8333, 0.0704], ["C", 0.1667, 1.0, 0.0704], ["C", 0.3333, 0.3333, 0.0704], ["C", 0.5, 0.6667, 0.0704], ["C", 0.5, 0.1667, 0.0704], ["C", 0.6667, 0.5, 0.0704], ["C", 0.8333, 0.8333, 0.0704], ["C", 0.6667, 1.0, 0.0704], ["C", 0.8333, 0.3333, 0.0704], ["C", 0.0, 0.6667, 0.0704], ["C", 0.0, 0.1667, 0.0704], ["Si", 0.1667, 0.5, 0.1128], ["Si", 0.3333, 0.8333, 0.1128], ["Si", 0.1667, 1.0, 0.1128], ["Si", 0.3333, 0.3333, 0.1128], ["Si", 0.5, 0.6667, 0.1128], ["Si", 0.5, 0.1667, 0.1128], ["Si", 0.6667, 0.5, 0.1128], ["Si", 0.8333, 0.8333, 0.1128], ["Si", 0.6667, 1.0, 0.1128], ["Si", 0.8333, 0.3333, 0.1128], ["Si", 0.0, 0.6667, 0.1128], ["Si", 0.0, 0.1667, 0.1128], ["C", 0.1667, 0.6667, 0.1269], ["C", 0.3333, 0.0, 0.1269], ["C", 0.1667, 0.1667, 0.1269], ["C", 0.3333, 0.5, 0.1269], ["C", 0.5, 0.8333, 0.1269], ["C", 0.5, 0.3333, 0.1269], ["C", 0.6667, 0.6667, 0.1269], ["C", 0.8333, 0.0, 0.1269], ["C", 0.6667, 0.1667, 0.1269], ["C", 0.8333, 0.5, 0.1269], ["C", 0.0, 0.8333, 0.1269], ["C", 0.0, 0.3333, 0.1269], ["Si", 0.1667, 0.6667, 0.1692], ["Si", 0.3333, 0.0, 0.1692], ["Si", 0.1667, 0.1667, 0.1692], ["Si", 0.3333, 0.5, 0.1692], ["Si", 0.5, 0.8333, 0.1692], ["Si", 0.5, 0.3333, 0.1692], ["Si", 0.6667, 0.6667, 0.1692], ["Si", 0.8333, 0.0, 0.1692], ["Si", 0.6667, 0.1667, 0.1692], ["Si", 0.8333, 0.5, 0.1692], ["Si", 0.0, 0.8333, 0.1692], ["Si", 0.0, 0.3333, 0.1692], ["C", 1.0, 0.5, 0.1832], ["C", 0.1667, 0.8333, 0.1832], ["C", 0.0, 0.0, 0.1832], ["C", 0.1667, 0.3333, 0.1832], ["C", 0.3333, 0.6667, 0.1832], ["C", 0.3333, 0.1667, 0.1832], ["C", 0.5, 0.5, 0.1832], ["C", 0.6667, 0.8333, 0.1832], ["C", 0.5, 1.0, 0.1832], ["C", 0.6667, 0.3333, 0.1832], ["C", 0.8333, 0.6667, 0.1832], ["C", 0.8333, 0.1667, 0.1832], ["Si", 1.0, 0.5, 0.2256], ["Si", 0.1667, 0.8333, 0.2256], ["Si", 0.0, 0.0, 0.2256], ["Si", 0.1667, 0.3333, 0.2256], ["Si", 0.3333, 0.6667, 0.2256], ["Si", 0.3333, 0.1667, 0.2256], ["Si", 0.5, 0.5, 0.2256], ["Si", 0.6667, 0.8333, 0.2256], ["Si", 0.5, 1.0, 0.2256], ["Si", 0.6667, 0.3333, 0.2256], ["Si", 0.8333, 0.6667, 0.2256], ["Si", 0.8333, 0.1667, 0.2256], ["C", 0.1667, 0.6667, 0.2397], ["C", 0.3333, 0.0, 0.2397], ["C", 0.1667, 0.1667, 0.2397], ["C", 0.3333, 0.5, 0.2397], ["C", 0.5, 0.8333, 0.2397], ["C", 0.5, 0.3333, 0.2397], ["C", 0.6667, 0.6667, 0.2397], ["C", 0.8333, 0.0, 0.2397], ["C", 0.6667, 0.1667, 0.2397], ["C", 0.8333, 0.5, 0.2397], ["C", 0.0, 0.8333, 0.2397], ["C", 0.0, 0.3333, 0.2397], ["H", 0.1667, 0.6667, 0.2637], ["H", 0.3333, 0.0, 0.2637], ["H", 0.1667, 0.1667, 0.2637], ["H", 0.3333, 0.5, 0.2637], ["H", 0.5, 0.8333, 0.2637], ["H", 0.5, 0.3333, 0.2637], ["H", 0.6667, 0.6667, 0.2637], ["H", 0.8333, 0.0, 0.2637], ["H", 0.6667, 0.1667, 0.2637], ["H", 0.8333, 0.5, 0.2637], ["H", 0.0, 0.8333, 0.2637], ["H", 0.0, 0.3333, 0.2637], ["Al", 0.1236, 0.8034, 0.7251], ["O", 0.1432, 0.1999, 0.7537], ["Al", 0.2962, 0.8491, 0.9261], ["O", 0.4455, 0.2348, 0.7505], ["O", 0.197, 0.1782, 0.6962], ["O", 0.7857, 0.0423, 0.699], ["Al", 0.4481, 0.1072, 0.7769], ["Al", 0.8106, 0.7028, 0.7813], ["O", 0.7514, 0.3345, 0.7407], ["O", 0.4062, 0.6049, 0.8356], ["O", 0.53, 0.0465, 0.9649], ["O", 0.5918, 0.136, 0.7026], ["O", 0.162, 0.6399, 0.8138], ["O", 0.0088, 0.0092, 0.9634], ["O", 0.9496, 0.1524, 0.8745], ["Al", 0.786, 0.4672, 0.8806], ["O", 0.1764, 0.433, 0.9064], ["O", 0.3921, 0.1708, 0.8605], ["Al", 0.3512, 0.7053, 0.6871], ["O", 0.4207, 0.3437, 0.8117], ["O", 0.5248, 0.0027, 0.8509], ["Al", 0.2768, 0.1486, 0.7285], ["O", 0.9741, 0.744, 0.8023], ["O", 0.3329, 0.6665, 0.6505], ["O", 0.4502, 0.8181, 0.9275], ["O", 0.8003, 0.1644, 0.9637], ["O", 0.2311, 0.532, 0.7517], ["Al", 0.843, 0.7235, 0.6906], ["Al", 0.4448, 0.3583, 0.8566], ["Al", 0.8429, 0.9499, 0.8812], ["O", 0.9463, 0.8674, 0.8847], ["Al", 0.5311, 0.4858, 0.7871], ["O", 0.6367, 0.4402, 0.8511], ["O", 0.6441, 0.3299, 0.6508], ["Al", 0.3439, 0.1654, 0.8999], ["Al", 0.0431, 0.0165, 0.7663], ["O", 0.5589, 0.6656, 0.9142], ["O", 0.0125, 0.001, 0.6512], ["Al", 0.4926, 0.1687, 0.673], ["O", 0.3318, 0.0054, 0.9085], ["O", 0.7674, 0.3067, 0.8612], ["O", 0.4909, 0.3325, 0.6946], ["Al", 0.0922, 0.526, 0.8954], ["Al", 0.3706, 0.0082, 0.8467], ["O", 0.326, 0.0433, 0.6993], ["O", 0.9402, 0.3359, 0.7053], ["O", 0.1732, 0.3677, 0.8043], ["O", 0.6518, 0.6551, 0.8048], ["O", 0.6754, 0.8761, 0.6512], ["O", 0.7955, 0.645, 0.6528], ["O", 0.9838, 0.5005, 0.964], ["Al", 0.2201, 0.5273, 0.8283], ["O", 0.719, 0.9308, 0.9109], ["O", 0.0116, 0.4933, 0.6512], ["O", 0.169, 0.3401, 0.6526], ["O", 0.3267, 0.007, 0.8058], ["Al", 0.5553, 0.5038, 0.9237], ["O", 0.6411, 0.8216, 0.9613], ["Al", 0.907, 0.2698, 0.8531], ["O", 0.685, 0.5208, 0.7649], ["Al", 0.3195, 0.3168, 0.6716], ["Al", 0.852, 0.5134, 0.941], ["O", 0.2148, 0.828, 0.9621], ["O", 0.0699, 0.4414, 0.8558], ["O", 0.1778, 0.8873, 0.8501], ["O", 0.5068, 0.4872, 0.9616], ["O", 0.7138, 0.8857, 0.85], ["Al", 0.1304, 0.352, 0.7663], ["O", 0.0058, 0.6338, 0.7386], ["P", 0.6847, 0.8972, 0.6856], ["O", 0.8434, 0.4321, 0.8066], ["O", 0.663, 0.181, 0.9172], ["O", 0.6854, 0.3213, 0.9644], ["O", 0.7187, 0.7843, 0.6979], ["O", 0.0235, 0.8445, 0.6986], ["O", 0.7348, 0.0925, 0.7565], ["O", 0.1571, 0.7197, 0.9005], ["O", 0.5859, 0.8815, 0.8024], ["O", 0.1695, 0.9693, 0.7485], ["O", 0.3745, 0.5699, 0.7063], ["Al", 0.795, 0.2554, 0.7834], ["O", 0.1593, 0.3128, 0.964], ["Al", 0.9863, 0.5967, 0.821], ["P", 0.3861, 0.5868, 0.7409], ["O", 0.4534, 0.973, 0.7534], ["Al", 0.5814, 0.9197, 0.7651], ["Al", 0.6649, 0.0084, 0.8321], ["O", 0.7185, 0.5096, 0.9139], ["Al", 0.136, 0.9084, 0.8129], ["O", 0.3173, 0.1656, 0.9633], ["Al", 0.1518, 0.9954, 0.6733], ["Al", 0.6343, 0.4726, 0.6703], ["Al", 0.7608, 0.1797, 0.719], ["Al", 0.16, 0.1617, 0.9488], ["O", 0.8225, 0.1694, 0.8191], ["O", 0.9338, 0.6158, 0.8587], ["O", 0.916, 0.4677, 0.9077], ["O", 0.1076, 0.0594, 0.8053], ["Al", 0.9445, 0.4535, 0.7358], ["O", 0.4898, 0.0286, 0.6501], ["O", 0.9679, 0.3499, 0.7648], ["P", 0.6696, 0.1736, 0.9495], ["O", 0.835, 0.643, 0.9632], ["O", 0.1736, 0.8668, 0.6504], ["O", 0.734, 0.543, 0.7044], ["Al", 0.0489, 0.785, 0.8781], ["Al", 0.5784, 0.7402, 0.8267], ["Al", 0.6242, 0.3962, 0.7325], ["O", 0.4964, 0.7411, 0.7498], ["O", 0.4288, 0.4822, 0.755], ["Al", 0.4348, 0.9672, 0.7131], ["O", 0.4444, 0.3634, 0.8984], ["O", 0.2739, 0.7854, 0.7097], ["Al", 0.2259, 0.2449, 0.8174], ["O", 0.4821, 0.4776, 0.6512], ["O", 0.3348, 0.1761, 0.6493], ["O", 0.2474, 0.3014, 0.8551], ["O", 0.1775, 0.1617, 0.9099], ["O", 0.6095, 0.2061, 0.7982], ["Al", 0.685, 0.3321, 0.829], ["P", 0.5895, 0.8098, 0.9272], ["Al", 0.1392, 0.2775, 0.8876], ["O", 0.8528, 0.1904, 0.6494], ["O", 0.8719, 0.8687, 0.7639], ["O", 0.5275, 0.8605, 0.6956], ["Al", 0.9946, 0.336, 0.6676]]}, "structure_after_r2scan": {"lattice_angstrom": [[9.228, 5.328, 0.0], [-9.228, 5.328, 0.0], [0.0, 0.0, 44.64]], "sites_fractional": [["Si", 0.0036, 0.503, 0.615], ["Si", 0.1674, 0.8395, 0.6148], ["Si", 0.001, 0.0005, 0.6152], ["Si", 0.1663, 0.3354, 0.6138], ["Si", 0.3326, 0.6701, 0.6145], ["Si", 0.3332, 0.1676, 0.6115], ["Si", 0.4952, 0.4991, 0.6135], ["Si", 0.6677, 0.8429, 0.614], ["Si", 0.4972, 0.006, 0.6144], ["Si", 0.6654, 0.3322, 0.6132], ["Si", 0.8296, 0.6666, 0.6151], ["Si", 0.8363, 0.1717, 0.6136], ["C", 0.1671, 0.6711, 0.6007], ["C", 0.3323, 0.0025, 0.5985], ["C", 0.1662, 0.1689, 0.6], ["C", 0.3321, 0.502, 0.6002], ["C", 0.4995, 0.8378, 0.6008], ["C", 0.5006, 0.3359, 0.599], ["C", 0.6636, 0.6699, 0.6017], ["C", 0.8356, 0.0033, 0.6003], ["C", 0.6676, 0.1684, 0.5998], ["C", 0.8333, 0.5016, 0.6013], ["C", 0.996, 0.8317, 0.6005], ["C", 0.0028, 0.3372, 0.5992], ["Si", 0.1666, 0.6675, 0.5581], ["Si", 0.333, 0.0001, 0.5571], ["Si", 0.166, 0.1668, 0.5575], ["Si", 0.3328, 0.5, 0.5576], ["Si", 0.4998, 0.8344, 0.558], ["Si", 0.5001, 0.3335, 0.5571], ["Si", 0.6661, 0.6675, 0.558], ["Si", 0.834, 0.0005, 0.5578], ["Si", 0.6667, 0.1669, 0.5576], ["Si", 0.8339, 0.5004, 0.5581], ["Si", 0.9989, 0.8324, 0.5581], ["Si", 0.0009, 0.3341, 0.5574], ["C", 0.1667, 0.5, 0.5435], ["C", 0.3333, 0.8333, 0.5435], ["C", 0.1667, 1.0, 0.5435], ["C", 0.3333, 0.3333, 0.5435], ["C", 0.5, 0.6667, 0.5435], ["C", 0.5, 0.1667, 0.5435], ["C", 0.6667, 0.5, 0.5435], ["C", 0.8333, 0.8333, 0.5435], ["C", 0.6667, 1.0, 0.5435], ["C", 0.8333, 0.3333, 0.5435], ["C", 0.0, 0.6667, 0.5435], ["C", 0.0, 0.1667, 0.5435], ["Si", 0.1667, 0.5, 0.5011], ["Si", 0.3333, 0.8333, 0.5011], ["Si", 0.1667, 1.0, 0.5011], ["Si", 0.3333, 0.3333, 0.5011], ["Si", 0.5, 0.6667, 0.5011], ["Si", 0.5, 0.1667, 0.5011], ["Si", 0.6667, 0.5, 0.5011], ["Si", 0.8333, 0.8333, 0.5011], ["Si", 0.6667, 1.0, 0.5011], ["Si", 0.8333, 0.3333, 0.5011], ["Si", 0.0, 0.6667, 0.5011], ["Si", 0.0, 0.1667, 0.5011], ["C", 0.1667, 0.6667, 0.487], ["C", 0.3333, 0.0, 0.487], ["C", 0.1667, 0.1667, 0.487], ["C", 0.3333, 0.5, 0.487], ["C", 0.5, 0.8333, 0.487], ["C", 0.5, 0.3333, 0.487], ["C", 0.6667, 0.6667, 0.487], ["C", 0.8333, 0.0, 0.487], ["C", 0.6667, 0.1667, 0.487], ["C", 0.8333, 0.5, 0.487], ["C", 0.0, 0.8333, 0.487], ["C", 0.0, 0.3333, 0.487], ["Si", 0.1667, 0.6667, 0.4447], ["Si", 0.3333, 0.0, 0.4447], ["Si", 0.1667, 0.1667, 0.4447], ["Si", 0.3333, 0.5, 0.4447], ["Si", 0.5, 0.8333, 0.4447], ["Si", 0.5, 0.3333, 0.4447], ["Si", 0.6667, 0.6667, 0.4447], ["Si", 0.8333, 0.0, 0.4447], ["Si", 0.6667, 0.1667, 0.4447], ["Si", 0.8333, 0.5, 0.4447], ["Si", 0.0, 0.8333, 0.4447], ["Si", 0.0, 0.3333, 0.4447], ["C", 1.0, 0.5, 0.4307], ["C", 0.1667, 0.8333, 0.4307], ["C", 0.0, 0.0, 0.4307], ["C", 0.1667, 0.3333, 0.4307], ["C", 0.3333, 0.6667, 0.4307], ["C", 0.3333, 0.1667, 0.4307], ["C", 0.5, 0.5, 0.4307], ["C", 0.6667, 0.8333, 0.4307], ["C", 0.5, 1.0, 0.4307], ["C", 0.6667, 0.3333, 0.4307], ["C", 0.8333, 0.6667, 0.4307], ["C", 0.8333, 0.1667, 0.4307], ["Si", 1.0, 0.5, 0.3883], ["Si", 0.1667, 0.8333, 0.3883], ["Si", 0.0, 0.0, 0.3883], ["Si", 0.1667, 0.3333, 0.3883], ["Si", 0.3333, 0.6667, 0.3883], ["Si", 0.3333, 0.1667, 0.3883], ["Si", 0.5, 0.5, 0.3883], ["Si", 0.6667, 0.8333, 0.3883], ["Si", 0.5, 1.0, 0.3883], ["Si", 0.6667, 0.3333, 0.3883], ["Si", 0.8333, 0.6667, 0.3883], ["Si", 0.8333, 0.1667, 0.3883], ["C", 0.1667, 0.6667, 0.3742], ["C", 0.3333, 0.0, 0.3742], ["C", 0.1667, 0.1667, 0.3742], ["C", 0.3333, 0.5, 0.3742], ["C", 0.5, 0.8333, 0.3742], ["C", 0.5, 0.3333, 0.3742], ["C", 0.6667, 0.6667, 0.3742], ["C", 0.8333, 0.0, 0.3742], ["C", 0.6667, 0.1667, 0.3742], ["C", 0.8333, 0.5, 0.3742], ["C", 0.0, 0.8333, 0.3742], ["C", 0.0, 0.3333, 0.3742], ["H", 0.1667, 0.6667, 0.3502], ["H", 0.3333, 0.0, 0.3502], ["H", 0.1667, 0.1667, 0.3502], ["H", 0.3333, 0.5, 0.3502], ["H", 0.5, 0.8333, 0.3502], ["H", 0.5, 0.3333, 0.3502], ["H", 0.6667, 0.6667, 0.3502], ["H", 0.8333, 0.0, 0.3502], ["H", 0.6667, 0.1667, 0.3502], ["H", 0.8333, 0.5, 0.3502], ["H", 0.0, 0.8333, 0.3502], ["H", 0.0, 0.3333, 0.3502], ["Si", 0.9964, 0.4957, 0.9995], ["Si", 0.176, 0.831, 0.9969], ["Si", 0.0006, 0.996, 0.9991], ["Si", 0.1626, 0.3258, 0.9994], ["Si", 0.3312, 0.6627, 0.0066], ["Si", 0.3306, 0.1641, 0.9993], ["Si", 0.5042, 0.4951, 0.9972], ["Si", 0.6638, 0.8272, 0.9979], ["Si", 0.502, 0.006, 0.0016], ["Si", 0.6695, 0.332, 0.0025], ["Si", 0.8365, 0.6623, 0.9983], ["Si", 0.8313, 0.164, 0.0007], ["C", 0.165, 0.6623, 0.0141], ["C", 0.3339, 0.999, 0.0138], ["C", 0.1655, 0.1632, 0.0151], ["C", 0.3351, 0.4966, 0.0123], ["C", 0.4997, 0.8334, 0.0127], ["C", 0.5004, 0.3301, 0.0135], ["C", 0.6677, 0.6647, 0.0124], ["C", 0.83, 0.9949, 0.0124], ["C", 0.6684, 0.1658, 0.0161], ["C", 0.8332, 0.4978, 0.0152], ["C", 0.0047, 0.8299, 0.012], ["C", 0.9987, 0.3303, 0.0136], ["Si", 0.1654, 0.6659, 0.0568], ["Si", 0.3326, 0.0001, 0.0561], ["Si", 0.166, 0.1655, 0.0563], ["Si", 0.3336, 0.4988, 0.0563], ["Si", 0.5004, 0.8338, 0.0567], ["Si", 0.5002, 0.333, 0.056], ["Si", 0.6675, 0.6664, 0.0553], ["Si", 0.833, 0.9987, 0.0556], ["Si", 0.6671, 0.1671, 0.0574], ["Si", 0.833, 0.4996, 0.0566], ["Si", 0.0016, 0.833, 0.0551], ["Si", 0.9991, 0.3322, 0.056], ["C", 0.1667, 0.5, 0.0704], ["C", 0.3333, 0.8333, 0.0704], ["C", 0.1667, 1.0, 0.0704], ["C", 0.3333, 0.3333, 0.0704], ["C", 0.5, 0.6667, 0.0704], ["C", 0.5, 0.1667, 0.0704], ["C", 0.6667, 0.5, 0.0704], ["C", 0.8333, 0.8333, 0.0704], ["C", 0.6667, 1.0, 0.0704], ["C", 0.8333, 0.3333, 0.0704], ["C", 0.0, 0.6667, 0.0704], ["C", 0.0, 0.1667, 0.0704], ["Si", 0.1667, 0.5, 0.1128], ["Si", 0.3333, 0.8333, 0.1128], ["Si", 0.1667, 1.0, 0.1128], ["Si", 0.3333, 0.3333, 0.1128], ["Si", 0.5, 0.6667, 0.1128], ["Si", 0.5, 0.1667, 0.1128], ["Si", 0.6667, 0.5, 0.1128], ["Si", 0.8333, 0.8333, 0.1128], ["Si", 0.6667, 1.0, 0.1128], ["Si", 0.8333, 0.3333, 0.1128], ["Si", 0.0, 0.6667, 0.1128], ["Si", 0.0, 0.1667, 0.1128], ["C", 0.1667, 0.6667, 0.1269], ["C", 0.3333, 0.0, 0.1269], ["C", 0.1667, 0.1667, 0.1269], ["C", 0.3333, 0.5, 0.1269], ["C", 0.5, 0.8333, 0.1269], ["C", 0.5, 0.3333, 0.1269], ["C", 0.6667, 0.6667, 0.1269], ["C", 0.8333, 0.0, 0.1269], ["C", 0.6667, 0.1667, 0.1269], ["C", 0.8333, 0.5, 0.1269], ["C", 0.0, 0.8333, 0.1269], ["C", 0.0, 0.3333, 0.1269], ["Si", 0.1667, 0.6667, 0.1692], ["Si", 0.3333, 0.0, 0.1692], ["Si", 0.1667, 0.1667, 0.1692], ["Si", 0.3333, 0.5, 0.1692], ["Si", 0.5, 0.8333, 0.1692], ["Si", 0.5, 0.3333, 0.1692], ["Si", 0.6667, 0.6667, 0.1692], ["Si", 0.8333, 0.0, 0.1692], ["Si", 0.6667, 0.1667, 0.1692], ["Si", 0.8333, 0.5, 0.1692], ["Si", 0.0, 0.8333, 0.1692], ["Si", 0.0, 0.3333, 0.1692], ["C", 1.0, 0.5, 0.1832], ["C", 0.1667, 0.8333, 0.1832], ["C", 0.0, 0.0, 0.1832], ["C", 0.1667, 0.3333, 0.1832], ["C", 0.3333, 0.6667, 0.1832], ["C", 0.3333, 0.1667, 0.1832], ["C", 0.5, 0.5, 0.1832], ["C", 0.6667, 0.8333, 0.1832], ["C", 0.5, 1.0, 0.1832], ["C", 0.6667, 0.3333, 0.1832], ["C", 0.8333, 0.6667, 0.1832], ["C", 0.8333, 0.1667, 0.1832], ["Si", 1.0, 0.5, 0.2256], ["Si", 0.1667, 0.8333, 0.2256], ["Si", 0.0, 0.0, 0.2256], ["Si", 0.1667, 0.3333, 0.2256], ["Si", 0.3333, 0.6667, 0.2256], ["Si", 0.3333, 0.1667, 0.2256], ["Si", 0.5, 0.5, 0.2256], ["Si", 0.6667, 0.8333, 0.2256], ["Si", 0.5, 1.0, 0.2256], ["Si", 0.6667, 0.3333, 0.2256], ["Si", 0.8333, 0.6667, 0.2256], ["Si", 0.8333, 0.1667, 0.2256], ["C", 0.1667, 0.6667, 0.2397], ["C", 0.3333, 0.0, 0.2397], ["C", 0.1667, 0.1667, 0.2397], ["C", 0.3333, 0.5, 0.2397], ["C", 0.5, 0.8333, 0.2397], ["C", 0.5, 0.3333, 0.2397], ["C", 0.6667, 0.6667, 0.2397], ["C", 0.8333, 0.0, 0.2397], ["C", 0.6667, 0.1667, 0.2397], ["C", 0.8333, 0.5, 0.2397], ["C", 0.0, 0.8333, 0.2397], ["C", 0.0, 0.3333, 0.2397], ["H", 0.1667, 0.6667, 0.2637], ["H", 0.3333, 0.0, 0.2637], ["H", 0.1667, 0.1667, 0.2637], ["H", 0.3333, 0.5, 0.2637], ["H", 0.5, 0.8333, 0.2637], ["H", 0.5, 0.3333, 0.2637], ["H", 0.6667, 0.6667, 0.2637], ["H", 0.8333, 0.0, 0.2637], ["H", 0.6667, 0.1667, 0.2637], ["H", 0.8333, 0.5, 0.2637], ["H", 0.0, 0.8333, 0.2637], ["H", 0.0, 0.3333, 0.2637], ["Al", 0.125, 0.7976, 0.7251], ["O", 0.1421, 0.1918, 0.7537], ["Al", 0.2936, 0.839, 0.9263], ["O", 0.4456, 0.2279, 0.7506], ["O", 0.2002, 0.176, 0.6963], ["O", 0.7884, 0.0389, 0.6986], ["Al", 0.4468, 0.0996, 0.777], ["Al", 0.8093, 0.6944, 0.7811], ["O", 0.753, 0.3291, 0.7402], ["O", 0.4046, 0.5975, 0.8354], ["O", 0.5291, 0.0436, 0.9648], ["O", 0.5937, 0.1313, 0.7023], ["O", 0.158, 0.6279, 0.8138], ["O", 0.0074, 0.0064, 0.9632], ["O", 0.9482, 0.1413, 0.8745], ["Al", 0.7837, 0.4556, 0.8809], ["O", 0.1738, 0.4212, 0.907], ["O", 0.3887, 0.1587, 0.8608], ["Al", 0.3534, 0.7012, 0.6872], ["O", 0.4196, 0.3338, 0.8117], ["O", 0.5235, 0.9925, 0.8503], ["Al", 0.2777, 0.1427, 0.7285], ["O", 0.9724, 0.7351, 0.8024], ["O", 0.3357, 0.6655, 0.6505], ["O", 0.4487, 0.8096, 0.9275], ["O", 0.7992, 0.1606, 0.9635], ["O", 0.228, 0.5218, 0.751], ["Al", 0.8462, 0.7196, 0.6905], ["Al", 0.4438, 0.3461, 0.8568], ["Al", 0.8416, 0.9396, 0.8812], ["O", 0.9445, 0.8564, 0.8848], ["Al", 0.5306, 0.4762, 0.787], ["O", 0.6349, 0.427, 0.8514], ["O", 0.645, 0.328, 0.6506], ["Al", 0.3407, 0.1544, 0.9001], ["Al", 0.0428, 0.0082, 0.766], ["O", 0.5576, 0.6572, 0.9142], ["O", 0.0149, 0.9994, 0.6512], ["Al", 0.4947, 0.166, 0.673], ["O", 0.3277, 0.9942, 0.9087], ["O", 0.7685, 0.297, 0.8612], ["O", 0.4953, 0.3301, 0.6949], ["Al", 0.09, 0.5144, 0.8961], ["Al", 0.3687, 0.9971, 0.8468], ["O", 0.3286, 0.0405, 0.699], ["O", 0.943, 0.3315, 0.7053], ["O", 0.1728, 0.3594, 0.8043], ["O", 0.651, 0.6458, 0.8048], ["O", 0.6768, 0.872, 0.6512], ["O", 0.797, 0.6428, 0.6526], ["O", 0.985, 0.4995, 0.964], ["Al", 0.2185, 0.5181, 0.8284], ["O", 0.7171, 0.922, 0.9107], ["O", 0.012, 0.4903, 0.6511], ["O", 0.1698, 0.3373, 0.6525], ["O", 0.3252, 0.9982, 0.8058], ["Al", 0.5534, 0.4948, 0.9238], ["O", 0.6395, 0.8149, 0.9612], ["Al", 0.9071, 0.2594, 0.8529], ["O", 0.6838, 0.5135, 0.7644], ["Al", 0.3206, 0.3142, 0.6716], ["Al", 0.8511, 0.5085, 0.9411], ["O", 0.216, 0.8219, 0.9624], ["O", 0.07, 0.4294, 0.8562], ["O", 0.1759, 0.8755, 0.8501], ["O", 0.5069, 0.4821, 0.9616], ["O", 0.713, 0.8755, 0.85], ["Al", 0.1291, 0.3429, 0.7663], ["O", 0.0087, 0.6279, 0.7385], ["P", 0.6871, 0.8932, 0.6855], ["O", 0.8415, 0.4221, 0.8065], ["O", 0.6596, 0.175, 0.9172], ["O", 0.6863, 0.3188, 0.9641], ["O", 0.7219, 0.7807, 0.6976], ["O", 0.0268, 0.84, 0.6984], ["O", 0.734, 0.0849, 0.7561], ["O", 0.1552, 0.7084, 0.9007], ["O", 0.5878, 0.8729, 0.8022], ["O", 0.1707, 0.9631, 0.7482], ["O", 0.3753, 0.564, 0.7062], ["Al", 0.7943, 0.2466, 0.7833], ["O", 0.1581, 0.3091, 0.9639], ["Al", 0.9834, 0.5871, 0.8209], ["P", 0.3845, 0.5788, 0.7409], ["O", 0.4536, 0.967, 0.7532], ["Al", 0.5804, 0.9124, 0.765], ["Al", 0.665, 0.9987, 0.832], ["O", 0.7168, 0.5015, 0.9139], ["Al", 0.1348, 0.8991, 0.813], ["O", 0.3155, 0.1616, 0.9633], ["Al", 0.1535, 0.9921, 0.673], ["Al", 0.6364, 0.4706, 0.6703], ["Al", 0.7626, 0.1748, 0.7189], ["Al", 0.1589, 0.1583, 0.9487], ["O", 0.8226, 0.1601, 0.819], ["O", 0.9319, 0.6048, 0.8589], ["O", 0.9139, 0.4581, 0.9082], ["O", 0.1069, 0.0504, 0.8053], ["Al", 0.9462, 0.4475, 0.736], ["O", 0.4911, 0.0272, 0.6499], ["O", 0.9667, 0.3407, 0.7647], ["P", 0.6685, 0.1698, 0.9495], ["O", 0.8353, 0.6404, 0.9629], ["O", 0.1755, 0.865, 0.6501], ["O", 0.7375, 0.5395, 0.7042], ["Al", 0.047, 0.7737, 0.8782], ["Al", 0.5777, 0.7308, 0.8266], ["Al", 0.6259, 0.3906, 0.732], ["O", 0.4929, 0.733, 0.7499], ["O", 0.4271, 0.4748, 0.7552], ["Al", 0.4365, 0.9637, 0.713], ["O", 0.4431, 0.3524, 0.8988], ["O", 0.2759, 0.7821, 0.7094], ["Al", 0.2251, 0.2363, 0.8173], ["O", 0.4833, 0.4746, 0.6513], ["O", 0.3361, 0.1745, 0.6493], ["O", 0.2468, 0.2917, 0.8551], ["O", 0.1755, 0.153, 0.91], ["O", 0.6092, 0.1964, 0.798], ["Al", 0.6848, 0.3207, 0.8291], ["P", 0.5882, 0.8016, 0.9273], ["Al", 0.1379, 0.2682, 0.8874], ["O", 0.8543, 0.189, 0.6493], ["O", 0.8726, 0.8595, 0.7633], ["O", 0.53, 0.8559, 0.6956], ["Al", 0.996, 0.3336, 0.6675]]}, "definitions": "The barrier for holes is the channel's valence edge less the insulator's, and that for electrons is the insulator's conduction edge less the channel's. By our own rule, the glass's valence edge passes over one filled level for every 20 anions, which in oxides usually puts it 0.2 to 0.7 eV under the highest, and with nitrogen can put it further. Its conduction edge passes over up to as many empty levels that are spread over fewer than ten atoms.", "run_times": ["r²SCAN and HSE06 on the channel's crystal (8 atoms): 8 s on 16 vCPUs (Intel Xeon).", "melt, quench and vibrations of the glass with PET-MAD, 6 runs (125 atoms): 2,635 to 2,903 s each on 4 vCPUs (AMD EPYC).", "r²SCAN relaxation of the glass in the DFT code, 6 runs (125 atoms): 137 to 441 s each on 16 vCPUs (AMD EPYC, Intel Xeon).", "levels of the glass in the DFT code, once with HSE06 and twice with dielectric-dependent PBE0, 6 runs (125 atoms): 183 to 365 s each on 16 vCPUs (AMD EPYC, Intel Xeon).", "melt and quench of the insulator on the channel with PET-MAD, 10 runs (294 atoms): 585 to 1,849 s each on 16 vCPUs (AMD EPYC, Intel Xeon).", "r²SCAN relaxation of the stack in the DFT code, 10 runs (390 atoms): 152 to 648 s each on 16 vCPUs (Intel Xeon)."]}